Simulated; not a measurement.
{"formula": "CaIrGeSi2", "space_group": "I4mm", "property": "relaxed structure and formation energy", "method": {"name": "r²SCAN", "program": "dft", "known_error": "On alloys and other crystals with few anions or none in our tests, it missed measured formation enthalpies by 0.05 eV per atom and volumes by 1.5% on average. Its competing phases and elements may have used any of our builds. Put on one zero, their energies agreed within 0.13 meV per atom in nine of ten, but about one magnetic run in fifty ended in another state."}, "notes": ["A learned potential took the relaxation's first steps, and DFT finished it. No distortion of lower symmetry was looked for, except any that an order of spins or orbitals brings, so the crystal may be unstable against one.", "The values with spin–orbit coupling rest on a further run, with no atom moved. All the others leave it out.", "The hull is built from a list of measured and predicted phases of these elements, in the same method. Most of those were relaxed by a learned potential and then loosely by DFT, which in a few left the potential's cell as it was.", "In our tests the cohesive energies of 22 transition metals missed by 0.4 eV per atom on average, and a compound carries its elements' errors in proportion.", "The states at the Fermi level are averaged over about 0.1 eV.", "The formation energy is relative to fcc Ca, fcc Ir, diamond Ge and diamond Si.", "Our list of phases has no other structure of this formula, so none was compared."], "values": {"formation_energy_eV_per_atom": -0.631, "energy_above_hull_meV_per_atom": 68, "cohesive_energy_eV_per_atom": 5.12, "band_gap_eV": 0.0, "states_at_fermi_level_per_eV_per_atom": 0.35, "unenhanced_sommerfeld_coefficient_mJ_per_K2_per_mol_of_atoms": 0.83, "density_g_per_cm3": 6.68, "volume_Å3_per_atom": 17.97, "magnetic_order": "none", "formation_energy_with_spin_orbit_eV_per_atom": -0.625, "band_gap_with_spin_orbit_eV": 0.0, "states_at_fermi_level_with_spin_orbit_per_eV_per_atom": 0.36, "dimensions_of_bonding": 3, "is_polar": true, "nearest_neighbours_Å": {"Ir–Si": 2.36, "Ir–Ge": 2.43, "Ca–Ge": 3.11}, "neighbours": {"Ca": "4 Ge at 3.11 Å, 8 Si (4 at 3.22 and 4 at 3.35 Å) and 4 Ir at 3.37 Å", "Ir": "4 Si at 2.36 Å, 1 Ge at 2.43 Å and 4 Ca at 3.37 Å", "Ge": "1 Ir at 2.43 Å, 4 Si at 2.63 Å and 4 Ca at 3.11 Å", "Si": "2 Ir at 2.36 Å (127° apart), 2 Ge at 2.63 Å, 4 Si at 2.98 Å and 4 Ca (2 at 3.22 and 2 at 3.35 Å)"}, "lowest_mixture_of_other_formulas": [{"formula": "CaIr3Si7", "space_group": "R-3c", "share_of_atoms": 0.367, "formation_energy_eV_per_atom": -0.666, "structure_is_from": "the Materials Project"}, {"formula": "Ca2Ir3Si5", "space_group": "C2/c", "share_of_atoms": 0.333, "formation_energy_eV_per_atom": -0.862, "structure_is_from": "Alexandria"}, {"formula": "CaGe2", "space_group": "R-3m", "share_of_atoms": 0.3, "formation_energy_eV_per_atom": -0.56, "structure_is_from": "the Materials Project"}], "energy_above_that_mixture_meV_per_atom": 68}, "structure": {"cell": {"a": 4.221, "c": 10.082}, "sites": [["Ca", "2a", 0, 0, 0], ["Ir", "2a", 0, 0, 0.3452], ["Ge", "2a", 0, 0, 0.5864], ["Si", "4b", 0, 0.5, 0.2415]], "relaxed_in": "r²SCAN", "before_relaxation": {"source": "a calculated one from the Open Quantum Materials Database", "space_group": "I4mm", "cell": {"a": 4.254, "c": 10.11}, "sites": [["Ca", "2a", 0, 0, 0], ["Ir", "2a", 0, 0, 0.3479], ["Ge", "2a", 0, 0, 0.5899], ["Si", "4b", 0, 0.5, 0.2432]]}}, "notes_on_the_results": {"notes": ["No lower state came from starting with parallel or opposed spins."]}, "run_times": {"relaxation_and_ground_state": ["The learned potential PET-MAD, first guess at the structure, which DFT may not use (5 atoms): 12 s on 4 vCPUs (AMD EPYC).", "r²SCAN single point, 10 runs: from 6 s (5 atoms, 432 k-points, light settings) to 20 s (10 atoms, 216 k-points, spin-polarised, light settings) on 4 vCPUs (AMD EPYC), summing to 1.7 min.", "r²SCAN single point (10 atoms, 256 k-points, spin-polarised, light settings): 10 s on 16 vCPUs (AMD EPYC).", "r²SCAN relaxation (5 atoms, 400 k-points, 5 steps): 12 s on 4 vCPUs (AMD EPYC).", "r²SCAN single point with band energies (5 atoms, 512 k-points, bands at 210 k-points): 18 s on 4 vCPUs (AMD EPYC).", "r²SCAN single point with density of states (5 atoms, 243 k-points, 1,944-point k-mesh for the density of states): 12 s on 4 vCPUs (AMD EPYC).", "r²SCAN+SOC single point with density of states (5 atoms, 243 k-points, 1,944-point k-mesh for the density of states): 16 s on 16 vCPUs (AMD EPYC).", "Together these used 17 vCPU-minutes."]}}